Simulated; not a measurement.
{"material": "Pt₃Sn on AlGaN₂(10-10)", "family": "contacts to nitride semiconductors", "design": {"semiconductor": "AlGaN2", "face": "(10-10)", "contact": "Pt3Sn"}, "name": "Pt₃Sn on AlGaN₂(10-10)", "semiconductor": "AlGaN2", "semiconductor_face": "(10-10)", "contact": "Pt3Sn", "contact_structure": "relaxed from COD 1523555", "contact_space_group": "Pm-3m", "spin": "none, so any magnetic order is left out", "terminating_element": null, "segregated_element": null, "method": "Periodic cells of alternating semiconductor and contact, each with two interfaces and its own orientation of the contact, which takes the strain. The learned potential PET-MAD chose each cell's endings and arrangement. Our DFT code then relaxed all but the semiconductor's middle in r²SCAN (PAW, 480 eV). A barrier joins r²SCAN's Fermi level to the bulk's HSE06 band edges through the electrostatic potential in that middle, with spin–orbit coupling in the valence edge. It is the named face's, and the interface energy is the mean of that face's and the opposite one's. The interface energy is against the bulk semiconductor and the strained contact, whose strain energy is the learned potential's, at the chemical potentials given, which are in the middle of any range that is left free, and against the pure element for any added atoms. That with no reservoir has each cell at the potentials that favour it least, of those that the two crystals allow with the difference between the two mixed elements held as given. A relaxation has settled once its forces are under 0.12 eV/Å and the next step promises under 0.03 eV, or once they are under 0.35 eV/Å and two steps have gained under 0.03 eV.", "check_against_measurements": {"summary": "This method failed its comparison with measurements on such contacts. Against published electron barriers of 13 contacts on GaN and AlN, it was 1.16 eV off (root mean square), though studies of n-type and p-type layers differ by more than that among themselves. Within one study, the difference between two contacts was 1.00 eV off, which is worse than the 0.42 eV of predicting none. AlGaN₂, BN, most compounds and interface energies are unchecked. That comparison came before the search was made to favour stoichiometric faces, and a rerun of most of its cases was still worse than predicting none. The calculated gaps of GaN and AlN are 3.15 and 5.61 eV, against a measured 3.43 (Liu et al., MRS Proceedings) and 6.02 (Physical Review B 82, 075208, 2010). So these values are this method's, and aren't known to be a real contact's.", "properties": {}}, "notes": ["with one cell, the barrier is that of the arrangement found, and another search could give a different one", "this face is nonpolar, but the ordered crystal's two sides differ, so the barrier is one side's, and is rough, as the potential's slope in the semiconductor's middle is followed in a straight line to the face", "every interface is clean and at 0 K; the search lets the outer 3 to 4 Å of each crystal mix, which for a reactive metal can take up most or all of the contact, as that may be only 11 Å thick", "the search is short and can miss the lowest arrangement, and the barriers have no image lowering or band bending", "the k-mesh is shifted to leave out the zone's centre, so states at a band's very edge aren't sampled; a negative barrier means that the Fermi level lies in the band, and its size is rough", "VASP supplied the band edges' small steps from the k-mesh to the true extrema, and the spin–orbit shift", "the two mixed elements' chemical potentials differ as the energies of formation of AlN and GaN do, or as nearly as the contact allows", "in choosing the cells, any more or less N than a stoichiometric face has was priced at whichever end of the semiconductor's range of chemical potentials favours it least", "AlGaN₂ is an ordered crystal, which stands for the alloy with equal parts"], "electron_barrier_eV": 2.36, "hole_barrier_eV": 1.82, "hse06_band_gap_eV": 4.18, "interface_energy_J_per_m2": 1.8, "interface_energy_with_no_reservoir_J_per_m2": 1.94, "values_are": "means over the cells", "cells_without_a_result": 0, "barrier_standard_error_eV": 0.27, "barrier_standard_error_is": "from the 0.27 eV by which such a contact's cells usually scatter", "chemical_potentials_against_the_elements_eV": {"Al": -2.6, "Ga": -0.65, "N": -0.65, "Pt": -0.28, "Sn": -0.85}, "cells": [{"contact_face": "(100)", "contact_strains_percent": [5.9, -6.5], "area_angstrom2": 64.1, "formula": "Al36Ga36N72Pt47Sn17", "electron_barrier_eV": 2.36, "hole_barrier_eV": 1.82, "interface_energy_J_per_m2": 1.8, "rough_electron_barrier_at_the_opposite_face_eV": 2.06, "k_mesh": [4, 4, 1], "largest_force_eV_per_angstrom": 0.05, "relaxation_settled": true, "thickest_mixed_layer_angstrom": 0.0, "contact_atoms": 64, "contact_atoms_over_3.6_angstrom_from_the_semiconductors": 48, "structure_from_the_learned_potential": {"lattice_angstrom": [[3.145, 5.098, 0.0], [-9.436, 5.098, 0.0], [-4.746, 0.284, 41.483]], "species": ["Pt", "Pt", "Pt", "Pt", "Pt", "Pt", "Pt", "Pt", "Sn", "Sn", "Pt", "Pt", "Pt", "Sn", "Sn", "Pt", "N", "N", "N", "N", "Al", "Al", "Al", "Al", "Ga", "N", "Ga", "N", "Ga", "Ga", "N", "N", "N", "Al", "Al", "N", "N", "N", "Al", "Al", "N", "N", "N", "Ga", "Ga", "Ga", "N", "Ga", "Al", "N", "Al", "N", "Al", "N", "Al", "N", "Ga", "N", "Ga", "N", "Ga", "N", "Ga", "N", "Al", "N", "Al", "N", "Al", "N", "Al", "N", "Ga", "N", "Ga", "N", "Ga", "N", "Ga", "N", "Al", "N", "Al", "N", "Al", "N", "Al", "N", "Ga", "N", "Ga", "N", "Ga", "N", "Ga", "N", "Al", "N", "Al", "N", "Al", "N", "Al", "N", "Ga", "N", "Ga", "N", "Ga", "N", "Ga", "N", "Al", "N", "Al", "N", "Al", "N", "Al", "N", "Ga", "N", "Ga", "N", "Ga", "N", "Ga", "N", "Al", "Al", "Al", "Al", "N", "N", "N", "N", "N", "N", "Ga", "N", "N", "Ga", "Ga", "Ga", "Al", "Al", "N", "N", "Al", "N", "Al", "N", "N", "N", "N", "N", "Ga", "Ga", "Ga", "Ga", "Pt", "Sn", "Pt", "Pt", "Pt", "Pt", "Pt", "Pt", "Sn", "Pt", "Pt", "Pt", "Pt", "Sn", "Sn", "Sn", "Pt", "Pt", "Pt", "Pt", "Pt", "Pt", "Pt", "Pt", "Pt", "Sn", "Pt", "Sn", "Pt", "Sn", "Pt", "Sn", "Pt", "Pt", "Pt", "Pt", "Pt", "Pt", "Pt", "Pt", "Pt", "Sn", "Pt", "Sn", "Pt", "Sn", "Pt", "Sn"], "cartesian_positions_angstrom": [[-6.204, 5.56, -15.875], [-2.197, 7.017, -15.808], [0.883, 1.753, -15.835], [-1.484, 3.024, -15.737], [-3.842, 4.309, -15.836], [2.394, 4.164, -15.533], [0.132, 5.622, -15.618], [-4.642, 8.039, -15.242], [-2.037, 5.01, -13.967], [-0.862, 1.2, -13.814], [-7.774, 5.328, -13.571], [0.33, 3.734, -13.528], [-4.658, 5.633, -13.525], [-5.837, 3.232, -13.46], [-6.551, 7.677, -13.395], [-3.382, 1.918, -13.256], [-3.186, 3.115, -11.409], [0.033, 3.303, -11.378], [-6.282, 8.322, -11.363], [-3.135, 8.337, -11.342], [0.001, 5.181, -11.328], [-3.279, 5.008, -11.311], [-6.316, 5.129, -11.29], [-9.326, 5.096, -11.281], [-1.55, 2.572, -10.542], [1.626, 5.706, -10.476], [-4.704, 7.632, -10.476], [-1.651, 5.64, -10.474], [1.558, 2.597, -10.449], [-1.598, 7.597, -10.442], [-4.754, 5.689, -10.366], [-7.839, 5.734, -10.348], [-1.569, 3.194, -8.679], [1.585, 5.124, -8.627], [-1.588, 5.08, -8.63], [-4.716, 8.31, -8.646], [1.577, 3.233, -8.632], [-4.724, 3.195, -8.631], [-4.73, 5.088, -8.565], [-7.855, 5.106, -8.561], [-0.007, 5.676, -7.746], [-3.145, 5.668, -7.71], [-0.002, 0.592, -7.706], [-3.138, 2.541, -7.737], [-0.001, 2.559, -7.73], [-6.29, 7.65, -7.72], [-6.289, 5.684, -7.682], [-3.151, 7.633, -7.714], [-3.142, 5.1, -5.891], [-3.144, 3.204, -5.916], [-0.0, 5.109, -5.906], [-0.002, 3.214, -5.912], [-6.29, 5.104, -5.878], [-3.147, 8.307, -5.905], [-0.002, 0.011, -5.891], [-6.29, 8.312, -5.906], [-4.718, 2.55, -4.994], [-1.573, 5.681, -4.994], [-1.573, 2.55, -4.994], [1.573, 5.681, -4.994], [-4.718, 7.647, -4.994], [-4.718, 5.681, -4.994], [1.573, 2.55, -4.994], [-7.864, 5.681, -4.994], [-1.573, 5.109, -3.178], [-1.573, 3.217, -3.178], [1.573, 5.109, -3.178], [1.573, 3.217, -3.178], [-4.718, 5.109, -3.178], [-4.718, 3.217, -3.178], [-7.864, 5.109, -3.178], [-4.718, 8.314, -3.178], [-3.145, 2.55, -2.27], [0.0, 5.681, -2.27], [0.0, 2.55, -2.27], [0.0, 0.584, -2.27], [-3.145, 7.647, -2.27], [-3.145, 5.681, -2.27], [-6.291, 7.647, -2.27], [-6.291, 5.681, -2.27], [0.0, 5.109, -0.454], [0.0, 3.217, -0.454], [0.0, 0.012, -0.454], [-6.291, 8.314, -0.454], [-3.145, 5.109, -0.454], [-3.145, 3.217, -0.454], [-6.291, 5.109, -0.454], [-3.145, 8.314, -0.454], [-1.573, 2.55, 0.454], [1.573, 5.681, 0.454], [1.573, 2.55, 0.454], [-7.864, 5.681, 0.454], [-4.718, 2.55, 0.454], [-1.573, 5.681, 0.454], [-4.718, 7.647, 0.454], [-4.718, 5.681, 0.454], [1.573, 5.109, 2.27], [1.573, 3.217, 2.27], [-7.864, 5.109, 2.27], [-4.718, 8.314, 2.27], [-1.573, 5.109, 2.27], [-1.573, 3.217, 2.27], [-4.718, 5.109, 2.27], [-4.718, 3.217, 2.27], [0.0, 2.55, 3.178], [0.0, 0.584, 3.178], [-6.291, 7.647, 3.178], [-6.291, 5.681, 3.178], [-3.145, 2.55, 3.178], [0.0, 5.681, 3.178], [-3.145, 7.647, 3.178], [-3.145, 5.681, 3.178], [0.0, 0.012, 4.994], [-6.291, 8.314, 4.994], [-6.291, 5.109, 4.994], [-3.145, 8.314, 4.994], [0.0, 5.109, 4.994], [0.0, 3.217, 4.994], [-3.145, 5.109, 4.994], [-3.145, 3.217, 4.994], [1.575, 2.548, 5.902], [-7.864, 5.682, 5.907], [-4.72, 7.653, 5.907], [-4.721, 5.689, 5.897], [-1.571, 2.551, 5.896], [1.574, 5.686, 5.895], [-4.72, 2.554, 5.898], [-1.573, 5.688, 5.892], [-1.571, 5.117, 7.7], [1.581, 5.104, 7.701], [-4.723, 5.122, 7.711], [-7.861, 5.112, 7.73], [-1.564, 3.221, 7.716], [-4.722, 3.226, 7.715], [-4.728, 8.317, 7.73], [1.574, 3.21, 7.724], [0.009, 5.691, 8.588], [-3.144, 5.707, 8.592], [-3.145, 2.555, 8.595], [-0.006, 0.577, 8.628], [-6.286, 5.684, 8.639], [0.004, 2.534, 8.618], [-3.152, 7.668, 8.629], [-6.294, 7.64, 8.648], [0.029, 5.111, 10.389], [-3.146, 5.164, 10.401], [-3.142, 3.277, 10.408], [0.008, 3.229, 10.449], [-6.317, 10.174, 10.454], [-3.146, 8.353, 10.455], [-6.273, 5.139, 10.483], [-6.333, 8.294, 10.48], [-1.536, 5.759, 11.184], [-7.891, 5.65, 11.283], [1.556, 5.738, 11.249], [-4.681, 5.793, 11.278], [-4.706, 2.627, 11.327], [-1.575, 2.564, 11.323], [-7.907, 7.602, 11.414], [-4.721, 7.736, 11.459], [-8.073, 4.682, 13.188], [-1.498, 5.372, 13.238], [-4.412, 5.441, 13.372], [1.638, 5.639, 13.386], [-2.938, 3.038, 13.448], [0.006, 3.072, 13.61], [-2.608, 7.989, 13.651], [-6.59, 7.346, 13.575], [-6.472, 5.36, 15.339], [-4.83, 8.248, 15.543], [0.299, 1.023, 15.58], [-0.318, 5.328, 15.63], [-4.215, 4.122, 15.778], [1.951, 3.867, 15.471], [-2.828, 6.482, 15.844], [-1.816, 2.639, 15.771], [-3.032, 8.479, 17.75], [-0.681, 7.174, 17.623], [-2.22, 4.58, 17.748], [0.161, 3.316, 17.588], [1.663, 5.828, 17.758], [-5.402, 9.698, 17.796], [-6.956, 7.078, 17.316], [-4.612, 5.917, 17.847], [-4.189, 3.85, 19.765], [-2.663, 6.556, 19.727], [-0.322, 5.301, 19.715], [-1.816, 2.657, 19.691], [0.608, 1.466, 19.665], [2.023, 3.895, 19.656], [-5.049, 7.839, 19.77], [-6.531, 5.262, 19.733], [-3.008, 8.43, 21.749], [-0.694, 7.066, 21.911], [-2.258, 4.559, 21.716], [0.13, 3.348, 21.645], [1.703, 5.873, 21.663], [-5.346, 9.765, 21.753], [-6.943, 7.161, 21.783], [-4.592, 5.874, 21.679], [-4.249, 4.074, 23.757], [-2.644, 6.425, 23.788], [-0.412, 4.946, 23.893], [-1.923, 2.661, 23.743], [0.482, 1.575, 23.76], [2.078, 4.021, 23.656], [-4.944, 7.767, 23.7], [-6.621, 5.275, 23.782]]}, "structure_relaxed_in_r2scan": {"lattice_angstrom": [[3.145, 5.098, 0.0], [-9.436, 5.098, 0.0], [-4.785, 0.245, 41.528]], "species": ["Pt", "Pt", "Pt", "Pt", "Pt", "Pt", "Pt", "Pt", "Sn", "Sn", "Pt", "Pt", "Pt", "Sn", "Sn", "Pt", "N", "N", "N", "N", "Al", "Al", "Al", "Al", "Ga", "N", "Ga", "N", "Ga", "Ga", "N", "N", "N", "Al", "Al", "N", "N", "N", "Al", "Al", "N", "N", "N", "Ga", "Ga", "Ga", "N", "Ga", "Al", "N", "Al", "N", "Al", "N", "Al", "N", "Ga", "N", "Ga", "N", "Ga", "N", "Ga", "N", "Al", "N", "Al", "N", "Al", "N", "Al", "N", "Ga", "N", "Ga", "N", "Ga", "N", "Ga", "N", "Al", "N", "Al", "N", "Al", "N", "Al", "N", "Ga", "N", "Ga", "N", "Ga", "N", "Ga", "N", "Al", "N", "Al", "N", "Al", "N", "Al", "N", "Ga", "N", "Ga", "N", "Ga", "N", "Ga", "N", "Al", "N", "Al", "N", "Al", "N", "Al", "N", "Ga", "N", "Ga", "N", "Ga", "N", "Ga", "N", "Al", "Al", "Al", "Al", "N", "N", "N", "N", "N", "N", "Ga", "N", "N", "Ga", "Ga", "Ga", "Al", "Al", "N", "N", "Al", "N", "Al", "N", "N", "N", "N", "N", "Ga", "Ga", "Ga", "Ga", "Pt", "Sn", "Pt", "Pt", "Pt", "Pt", "Pt", "Pt", "Sn", "Pt", "Pt", "Pt", "Pt", "Sn", "Sn", "Sn", "Pt", "Pt", "Pt", "Pt", "Pt", "Pt", "Pt", "Pt", "Pt", "Sn", "Pt", "Sn", "Pt", "Sn", "Pt", "Sn", "Pt", "Pt", "Pt", "Pt", "Pt", "Pt", "Pt", "Pt", "Pt", "Sn", "Pt", "Sn", "Pt", "Sn", "Pt", "Sn"], "cartesian_positions_angstrom": [[-6.196, 5.562, -15.856], [-2.14, 7.078, -15.793], [0.909, 1.788, -15.863], [-1.452, 3.071, -15.834], [-3.812, 4.337, -15.929], [2.393, 4.138, -15.484], [0.177, 5.67, -15.592], [-4.621, 8.051, -15.276], [-2.036, 5.041, -14.005], [-0.868, 1.193, -13.844], [-7.797, 5.336, -13.591], [0.246, 3.668, -13.541], [-4.612, 5.636, -13.574], [-5.894, 3.247, -13.437], [-6.504, 7.663, -13.394], [-3.406, 1.964, -13.239], [-3.184, 3.123, -11.393], [0.036, 3.32, -11.373], [-6.29, 8.308, -11.36], [-3.13, 8.346, -11.32], [-0.003, 5.192, -11.333], [-3.297, 5.023, -11.336], [-6.328, 5.142, -11.284], [-9.307, 5.093, -11.304], [-1.546, 2.583, -10.542], [1.636, 5.71, -10.487], [-4.704, 7.63, -10.467], [-1.657, 5.645, -10.471], [1.55, 2.595, -10.449], [-1.592, 7.604, -10.434], [-4.762, 5.691, -10.348], [-7.845, 5.736, -10.326], [-1.569, 3.196, -8.672], [1.588, 5.129, -8.64], [-1.591, 5.084, -8.637], [-4.717, 8.311, -8.638], [1.578, 3.238, -8.629], [-4.723, 3.196, -8.619], [-4.734, 5.091, -8.566], [-7.858, 5.109, -8.558], [-0.006, 5.677, -7.749], [-3.145, 5.669, -7.706], [-0.006, 0.596, -7.701], [-3.137, 2.541, -7.735], [0.0, 2.561, -7.73], [-6.291, 7.649, -7.72], [-6.292, 5.686, -7.673], [-3.152, 7.632, -7.713], [-3.143, 5.1, -5.892], [-3.143, 3.204, -5.913], [-0.0, 5.11, -5.911], [-0.001, 3.215, -5.91], [-6.291, 5.104, -5.878], [-3.147, 8.306, -5.902], [-0.004, 0.012, -5.893], [-6.29, 8.313, -5.904], [-4.718, 2.55, -4.994], [-1.573, 5.681, -4.994], [-1.573, 2.55, -4.994], [1.573, 5.681, -4.994], [-4.718, 7.647, -4.994], [-4.718, 5.681, -4.994], [1.573, 2.55, -4.994], [-7.864, 5.681, -4.994], [-1.573, 5.109, -3.178], [-1.573, 3.217, -3.178], [1.573, 5.109, -3.178], [1.573, 3.217, -3.178], [-4.718, 5.109, -3.178], [-4.718, 3.217, -3.178], [-7.864, 5.109, -3.178], [-4.718, 8.314, -3.178], [-3.145, 2.55, -2.27], [0.0, 5.681, -2.27], [0.0, 2.55, -2.27], [0.0, 0.584, -2.27], [-3.145, 7.647, -2.27], [-3.145, 5.681, -2.27], [-6.291, 7.647, -2.27], [-6.291, 5.681, -2.27], [0.0, 5.109, -0.454], [0.0, 3.217, -0.454], [0.0, 0.012, -0.454], [-6.291, 8.314, -0.454], [-3.145, 5.109, -0.454], [-3.145, 3.217, -0.454], [-6.291, 5.109, -0.454], [-3.145, 8.314, -0.454], [-1.573, 2.55, 0.454], [1.573, 5.681, 0.454], [1.573, 2.55, 0.454], [-7.864, 5.681, 0.454], [-4.718, 2.55, 0.454], [-1.573, 5.681, 0.454], [-4.718, 7.647, 0.454], [-4.718, 5.681, 0.454], [1.573, 5.109, 2.27], [1.573, 3.217, 2.27], [-7.864, 5.109, 2.27], [-4.718, 8.314, 2.27], [-1.573, 5.109, 2.27], [-1.573, 3.217, 2.27], [-4.718, 5.109, 2.27], [-4.718, 3.217, 2.27], [0.0, 2.55, 3.178], [0.0, 0.584, 3.178], [-6.291, 7.647, 3.178], [-6.291, 5.681, 3.178], [-3.145, 2.55, 3.178], [0.0, 5.681, 3.178], [-3.145, 7.647, 3.178], [-3.145, 5.681, 3.178], [0.0, 0.012, 4.994], [-6.291, 8.314, 4.994], [-6.291, 5.109, 4.994], [-3.145, 8.314, 4.994], [0.0, 5.109, 4.994], [0.0, 3.217, 4.994], [-3.145, 5.109, 4.994], [-3.145, 3.217, 4.994], [1.574, 2.547, 5.9], [-7.863, 5.683, 5.9], [-4.72, 7.651, 5.906], [-4.719, 5.689, 5.892], [-1.571, 2.551, 5.898], [1.574, 5.687, 5.89], [-4.72, 2.553, 5.899], [-1.572, 5.689, 5.89], [-1.572, 5.117, 7.7], [1.577, 5.104, 7.697], [-4.723, 5.122, 7.707], [-7.862, 5.109, 7.721], [-1.568, 3.221, 7.717], [-4.722, 3.225, 7.714], [-4.73, 8.314, 7.728], [1.569, 3.21, 7.718], [0.008, 5.693, 8.587], [-3.143, 5.71, 8.584], [-3.148, 2.554, 8.602], [-0.007, 0.58, 8.607], [-6.288, 5.684, 8.619], [0.002, 2.534, 8.62], [-3.152, 7.668, 8.629], [-6.301, 7.636, 8.641], [0.025, 5.105, 10.393], [-3.152, 5.168, 10.395], [-3.148, 3.28, 10.408], [-0.002, 3.227, 10.443], [-6.311, 10.172, 10.429], [-3.149, 8.356, 10.449], [-6.276, 5.146, 10.467], [-6.351, 8.293, 10.46], [-1.538, 5.762, 11.183], [-7.893, 5.655, 11.255], [1.567, 5.74, 11.223], [-4.688, 5.801, 11.257], [-4.711, 2.637, 11.34], [-1.582, 2.555, 11.32], [-7.92, 7.596, 11.436], [-4.736, 7.738, 11.439], [-8.036, 4.637, 13.15], [-1.569, 5.361, 13.239], [-4.423, 5.387, 13.366], [1.862, 5.7, 13.334], [-2.895, 2.982, 13.487], [0.019, 3.134, 13.645], [-2.52, 7.932, 13.709], [-6.508, 7.362, 13.556], [-6.465, 5.395, 15.297], [-4.77, 8.275, 15.541], [0.313, 1.066, 15.6], [-0.338, 5.31, 15.638], [-4.241, 4.105, 15.803], [1.983, 3.912, 15.418], [-2.857, 6.442, 15.891], [-1.795, 2.661, 15.84], [-3.047, 8.418, 17.791], [-0.687, 7.155, 17.62], [-2.205, 4.565, 17.818], [0.228, 3.385, 17.615], [1.694, 5.872, 17.797], [-5.365, 9.737, 17.797], [-6.909, 7.131, 17.254], [-4.657, 5.837, 17.897], [-4.174, 3.769, 19.786], [-2.694, 6.541, 19.768], [-0.319, 5.356, 19.77], [-1.781, 2.66, 19.743], [0.673, 1.546, 19.67], [2.044, 3.996, 19.715], [-5.126, 7.816, 19.741], [-6.561, 5.203, 19.745], [-3.027, 8.436, 21.748], [-0.723, 7.058, 22.004], [-2.261, 4.552, 21.736], [0.141, 3.374, 21.688], [1.698, 5.918, 21.728], [-5.373, 9.771, 21.764], [-6.952, 7.145, 21.793], [-4.608, 5.854, 21.62], [-4.223, 4.133, 23.763], [-2.669, 6.426, 23.826], [-0.459, 4.924, 23.957], [-1.937, 2.646, 23.804], [0.478, 1.588, 23.808], [2.05, 4.006, 23.686], [-4.972, 7.725, 23.674], [-6.614, 5.299, 23.799]]}}], "notes_on_the_results": {"notes": ["the search could add or remove atoms at the chemical potentials given, as if from a reservoir, and the interface energy includes what that gained; had the two crystals been their only source, with pure elements left over or the alloy's proportions shifted, the same cells would give 1.94 J/m², or less if those elements reacted in turn"]}, "run_times": ["structure search with the learned potential PET-MAD (208 atoms): 1,162 s on 16 vCPUs (AMD EPYC).", "r²SCAN relaxation in our DFT code (208 atoms): 382 s on 16 vCPUs (Intel Xeon).", "r²SCAN single point in our DFT code (208 atoms): 4,215 s on 16 vCPUs (Intel Xeon)."]}